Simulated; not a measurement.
{"formula": "ErCo2B2", "space_group": "I4/mmm", "property": "surface energy and work function", "of": {"face": "(0 0 1)", "terminations": ["B, with 2 Co at 0.92 Å beneath it as cut", "Er, with B at 1.38 Å beneath it as cut"]}, "method": {"name": "r²SCAN on a slab", "program": "our DFT code", "known_error": "In our r²SCAN tests, work functions were 0.2 eV too low on average and up to 0.7 (37 faces of 16 crystals), and five elements' mean surface energies within 21% of measurement; compounds' are untested."}, "notes": ["The slab has no spin, so any moment that Co would take up at the face is left out.", "The surface stress is rough: in our test on one face of a metal, it went from 0.8 to 1.9 N/m with the mesh and the thickness.", "The cut breaks 32.3 Er–B (2.84 Å) and 32.3 Er–Co (2.89 Å) bonds per nm², for the two new faces together.", "The slab's two sides differ, so its energy and stress are their means, and any pair of numbers is in the order of the terminations.", "The slab is bare and stoichiometric. A learned potential (PET-OMat) chose its cut and starting positions, from which r²SCAN relaxed it, with its middle held. A reconstruction may have been missed, and no other thickness was tried.", "The remaining notes are on the crystal's structure and ground state.", "Er is calculated as trivalent, with its 4f electrons held in the core, so their moment and levels are left out. Its PAW file is pslibrary's, regenerated with an added f projector that was set by agreement with VASP."], "caution": "Some of these results are doubtful; see the notes after them.", "values": {"mean_surface_energy_J_per_m2": 2.11, "work_function_eV": [5.46, 3.37], "mean_tensile_surface_stress_averaged_over_directions_N_per_m": -0.2, "outer_atoms_move_out_from_slab_middle_A": [{"B": -0.23}, {"Er": -0.16}]}, "structure": {"cell": {"a": 3.518, "c": 9.193}, "sites": [["Er", "2a", 0, 0, 0], ["Co", "4d", 0, 0.5, 0.25], ["B", "4e", 0, 0, 0.3501]], "relaxed_in": "r²SCAN", "starting_structure": "a calculated one from the Materials Project", "slab": {"atoms": 15, "thickness_A": 13.8, "surface_cell": {"a": 3.52, "b": 3.52, "gamma": 90.0}}}, "ground_state": {"method": "r²SCAN", "program": "our DFT code", "energy_above_hull_meV_per_atom": 0, "magnetic_order_without_4f_moments": "none"}, "notes_on_the_results": {"notes": ["Those differ slightly, which adds to the error of any difference between the runs, and can by itself fail a check.", "Another cut of this face gives 2.2 J/m².", "The remaining notes are on the crystal's structure and ground state.", "Learned potentials relaxed some other structures of this formula and put them higher, and DFT didn't calculate them, so one may still be lower."]}, "run_times": {"this_property": ["The learned potential PET-OMat, first guess at the structure, which DFT may not use (5 atoms): 8 s on 4 vCPUs (AMD EPYC).", "The learned potential PET-OMat, screening and relaxations of candidate slabs, 3 runs (at most 112 atoms): from 44 s (1 face) to 3.7 min (12 faces) on 16 vCPUs (AMD EPYC), summing to 5.7 min.", "Our DFT code, r²SCAN relaxation in a fixed cell, 5 runs (cell with vacuum): from 21 s (15 atoms, 121 k-points, 5 steps) to 73 s (50 atoms, 44 k-points, 5 steps) on 16 vCPUs (AMD EPYC), summing to 4.1 min.", "Our DFT code, r²SCAN single point, 4 runs: from 33 s (5 atoms, 3,840 k-points) to 48 s (5 atoms, 3,712 k-points) on 4 vCPUs (AMD EPYC), summing to 2.8 min.", "Our DFT code, r²SCAN single point, 5 runs: from 17 s (10 atoms, 1,815 k-points) to 79 s (50 atoms, 96 k-points, cell with vacuum) on 16 vCPUs (AMD EPYC), summing to 3.6 min.", "Our DFT code, r²SCAN single point (30 atoms, 121 k-points, cell with vacuum): 81 s on 16 vCPUs (AMD EPYC).", "Together these used 4.1 vCPU-hours.", "These runs were for 5 cuts of its faces together."]}}